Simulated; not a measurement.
{"formula": "Mg4RhPt", "space_group": "C2/m", "property": "electric field gradients and quadrupole couplings", "method": {"name": "r²SCAN", "program": "dft", "known_error": "These runs use's own PAW data, which differ from the ground state's."}, "notes": ["The gradients are for atoms at rest. Vzz is the tensor's principal value of largest size. A coupling is the size of eQVzz/h, for the isotope's tabulated quadrupole moment Q (Stone, IAEA, INDC(NDS)-0833, 2021). A site's number counts its element's sites in the structure's order.", "Spin–orbit coupling is left out, which can move the gradients at and beside Pt. In our tests it moved some heavy elements' by next to nothing, and Bi's in Bi₂Se₃ by over half.", "We haven't compared a gradient at Pt with measurement, so the known error doesn't cover it."], "caution": "Some of these results are doubtful; see the notes after them.", "values": {"sites": {"Mg1": {"Vzz_1e21_V_per_m2": 0.6, "asymmetry": 0.29, "isotope": "25Mg", "quadrupole_coupling_size_MHz": 2.91, "highest_NQR_line_MHz": 0.858}, "Mg2": {"Vzz_1e21_V_per_m2": 0.82, "asymmetry": 0.32, "isotope": "25Mg", "quadrupole_coupling_size_MHz": 3.97, "highest_NQR_line_MHz": 1.17}, "Rh": {"Vzz_1e21_V_per_m2": 0.4, "asymmetry": 0.74}, "Pt": {"Vzz_1e21_V_per_m2": -10.2, "asymmetry": 0.33, "Vzz_axis": "along c"}}}, "structure": {"cell": {"a": 10.702, "b": 3.232, "c": 6.24, "beta": 106.96}, "sites": [["Mg", "4i", 0.3556, 0, 0.1749], ["Mg", "4i", 0.3565, 0, 0.6812], ["Rh", "2a", 0, 0, 0], ["Pt", "2c", 0, 0, 0.5]], "relaxed_in": "r²SCAN", "starting_structure": "a calculated one from the Alexandria database"}, "ground_state": {"method": "r²SCAN", "program": "dft", "energy_above_hull_meV_per_atom": 34, "magnetic_order": "none"}, "notes_on_the_results": {"notes": ["By Löwdin's projections in the DFT code, Pt's d orbitals hold 9.46 electrons, and dxy + dx²−y² − (dxz + dyz)/2 − dz² is +0.06, with z along the axis of Vzz. These counts move charge from anions to cations, so they compare only between sites with like neighbours, and to about 0.03 electron. A positive imbalance makes Vzz more positive, but uneven p orbitals, which aren't counted, often outweigh it.", "The gradient at Pt is what is left of large parts that cancel.", "At Mg1, Mg2 and Rh, a coarser mesh of k-points may change the gradient by up to a quarter, or by 0.04 × 10²¹ V/m² where it is small."]}, "run_times": {"this_property": ["r²SCAN single point with electric field gradients (6 atoms, 3,888 k-points): 3.4 min on 4 vCPUs (Intel Xeon).", "r²SCAN single point with electric field gradients on a coarser k-mesh as a check (6 atoms, 1,980 k-points): 34 s on 4 vCPUs (Intel Xeon).", "r²SCAN single point (6 atoms, 972 k-points): 36 s on 4 vCPUs (AMD EPYC).", "Together these used 18 vCPU-minutes."]}}